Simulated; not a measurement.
{"formula": "La2Ir3AuSb4", "space_group": "P-4m2", "property": "relaxed structure and formation energy", "method": {"name": "r²SCAN", "program": "our DFT code", "known_error": "On compounds other than oxides and halides in our tests, it missed measured formation enthalpies by 0.06 eV per atom and volumes by 1.6% on average. Its competing phases and elements may have used any of our builds. Put on one zero, their energies agreed within 0.13 meV per atom in nine of ten, but about one magnetic run in fifty ended in another state."}, "notes": ["A learned potential took the relaxation's first steps, and DFT finished it. No distortion of lower symmetry was looked for, except any that an order of spins or orbitals brings, so the crystal may be unstable against one.", "The values with spin–orbit coupling rest on a further run, with no atom moved. All the others leave it out. In our tests on six compounds, our DFT code and VASP differed by 0.01 eV per atom on average in the coupling's effect on the formation energy.", "The hull is built from a list of measured and predicted phases of these elements, in the same method. Most of those were relaxed by a learned potential and then loosely by DFT, which in a few left the potential's cell as it was.", "In our tests the cohesive energies of 22 transition metals missed by 0.4 eV per atom on average, and a compound carries its elements' errors in proportion.", "The states at the Fermi level are averaged over about 0.1 eV.", "A label such as Ir1 counts that element's sites, in the structure's order.", "The formation energy is relative to double hcp La, fcc Ir, fcc Au and rhombohedral Sb.", "Our list of phases has no other structure of this formula, so none was compared."], "structure": {"cell": {"a": 4.659, "c": 10.386}, "sites": [["La", "2g", 0, 0.5, 0.2478], ["Ir", "1a", 0, 0, 0], ["Ir", "2g", 0, 0.5, 0.6153], ["Au", "1b", 0.5, 0.5, 0], ["Sb", "1c", 0.5, 0.5, 0.5], ["Sb", "1d", 0, 0, 0.5], ["Sb", "2g", 0, 0.5, 0.8643]], "relaxed_in": "r²SCAN", "before_relaxation": {"source": "a calculated one from the Alexandria database", "space_group": "P-4m2", "cell": {"a": 4.683, "c": 10.442}, "sites": [["La", "2g", 0, 0.5, 0.2472], ["Ir", "1a", 0, 0, 0], ["Ir", "2g", 0, 0.5, 0.6163], ["Au", "1b", 0.5, 0.5, 0], ["Sb", "1c", 0.5, 0.5, 0.5], ["Sb", "1d", 0, 0, 0.5], ["Sb", "2g", 0, 0.5, 0.8641]]}}, "values": {"formation_energy_eV_per_atom": -0.734, "energy_above_hull_meV_per_atom": 60, "cohesive_energy_eV_per_atom": 5.02, "band_gap_eV": 0.0, "states_at_fermi_level_per_eV_per_atom": 0.42, "unenhanced_sommerfeld_coefficient_mJ_per_K2_per_mol_of_atoms": 0.98, "density_g_per_cm3": 11.33, "volume_Å3_per_atom": 22.55, "magnetic_order": "none", "formation_energy_with_spin_orbit_eV_per_atom": -0.722, "band_gap_with_spin_orbit_eV": 0.0, "states_at_fermi_level_with_spin_orbit_per_eV_per_atom": 0.44, "dimensions_of_bonding": 3, "is_polar": false, "nearest_neighbours_Å": {"Ir–Sb": 2.59, "Au–Sb": 2.72, "La–Ir": 3.47}, "neighbours": {"La": "7 Ir (2 at 3.47, 4 at 3.59 and 1 at 3.82 Å), 2 Au at 3.47 Å and 8 Sb (4 at 3.49 and 4 at 3.51 Å) [1 more Sb at 3.98 Å]", "Ir1": "4 Sb at 2.72 Å, 4 Au at 3.29 Å and 4 La at 3.47 Å", "Ir2": "5 Sb (1 at 2.59 and 4 at 2.62 Å) and 5 La (4 at 3.59 and 1 at 3.82 Å)", "Au": "4 Sb at 2.72 Å, 4 Ir at 3.29 Å and 4 La at 3.47 Å", "Sb1 and Sb2": "4 Ir at 2.62 Å, 4 Sb at 3.29 Å and 4 La at 3.51 Å", "Sb3": "3 Ir (1 at 2.59 and 2 at 2.72 Å), 2 Au at 2.72 Å and 4 La at 3.49 Å [1 more La at 3.98 Å]"}, "lowest_mixture_of_other_formulas": [{"formula": "La2Ir3Sb4", "space_group": "Pnma", "share_of_atoms": 0.776, "formation_energy_eV_per_atom": -0.86, "structure_is_from": "the Materials Project"}, {"formula": "La14Au51", "space_group": "P-6", "share_of_atoms": 0.128, "formation_energy_eV_per_atom": -0.712, "structure_is_from": "the Materials Project"}, {"formula": "IrSb2", "space_group": "P2_1/c", "share_of_atoms": 0.082, "formation_energy_eV_per_atom": -0.434, "structure_is_from": "the Materials Project"}, {"formula": "Ir", "share_of_atoms": 0.014}], "energy_above_that_mixture_meV_per_atom": 60}, "notes_on_the_results": {"notes": ["No lower state came from starting with parallel or opposed spins."]}, "run_times": {"relaxation_and_ground_state": ["The learned potential PET-MAD, first guess at the structure, which DFT may not use (10 atoms): 14 s on 4 vCPUs (AMD EPYC).", "Our DFT code, r²SCAN single point, 8 runs: from 16 s (10 atoms, 144 k-points, spin-polarised, light settings) to 42 s (20 atoms, 72 k-points, spin-polarised, light settings) on 4 vCPUs, summing to 3.4 min.", "Our DFT code, r²SCAN single point (20 atoms, 72 k-points, spin-polarised, light settings): 23 s on 16 vCPUs (AMD EPYC).", "Our DFT code, r²SCAN relaxation (10 atoms, 192 k-points, 5 steps): 13 s on 16 vCPUs (AMD EPYC).", "Our DFT code, r²SCAN single point with band energies (10 atoms, 196 k-points, bands at 121 k-points): 19 s on 16 vCPUs (AMD EPYC).", "Our DFT code, r²SCAN single point with density of states (10 atoms, 147 k-points, 1,176-point k-mesh for the density of states): 13 s on 16 vCPUs (AMD EPYC).", "Our DFT code, r²SCAN+SOC single point with density of states (10 atoms, 147 k-points, 1,176-point k-mesh for the density of states): 54 s on 16 vCPUs (AMD EPYC).", "Together these used 47 vCPU-minutes."]}}